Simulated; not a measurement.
{"formula": "Tl4V2O7", "space_group": "P-3m1", "property": "elastic stiffness", "method": {"name": "r²SCAN, from the stresses under strains of about 1% with the atoms relaxed, at 0 K", "program": "dft", "known_error": "In our tests of r²SCAN on semiconductors and insulators without moments, the bulk modulus was typically 6% from the measured one (167 crystals), and the shear modulus 4%, mostly too high (57)."}, "notes": ["The constants are the independent ones, in Voigt's notation, with x along a and y in the plane of a and b.", "The first three moduli are a polycrystal's, as Hill's means of Reuss's and Voigt's bounds, and they give the sound speeds and the Debye temperature. The hydrostatic bulk modulus is a single crystal's, in the limit of zero pressure. The minimum conductivity is Cahill's estimate of what vibrations alone would carry in the same solid fully disordered, at high temperature, and isn't the crystal's.", "An elastically stable crystal can still have unstable vibrations.", "The values leave out spin–orbit coupling.", "The remaining notes are on the crystal's structure and ground state.", "In our tests on thirteen oxides of pentavalent V, the gap in r²SCAN was from 13% narrower than the measured one to 30% wider, and more often wider.", "With spin–orbit coupling a gap in r²SCAN is usually too narrow, so it needn't be nearer the real one than the gap without."], "structure": {"cell": {"a": 5.955, "c": 7.734}, "sites": [["Tl", "2d", "1/3", "2/3", 0.0873], ["Tl", "2d", "1/3", "2/3", 0.5778], ["V", "2c", 0, 0, 0.2327], ["O", "1a", 0, 0, 0], ["O", "6i", 0.1556, 0.8444, 0.3014]], "relaxed_in": "r²SCAN", "starting_structure": "a measured one from the Crystallography Open Database"}, "values": {"bulk_modulus_GPa": 36.7, "shear_modulus_GPa": 14.3, "young_modulus_GPa": 38.0, "poisson_ratio": 0.33, "elastically_stable": true, "elastic_constants_GPa": {"C11": 59.0, "C12": 35.9, "C13": 19.5, "C33": 63.5, "C44": 14.1, "C14": 2.3}, "density_g_per_cm3": 7.21, "hydrostatic_bulk_modulus_GPa": 36.6, "bulk_modulus_bounds_GPa": [36.6, 36.8], "shear_modulus_bounds_GPa": [13.6, 15.1], "universal_anisotropy_index": 0.56, "bulk_over_shear_modulus": 2.56, "young_moduli_along_x_y_z_GPa": [35.2, 35.2, 55.5], "linear_compressibilities_along_x_y_z_per_TPa": [8.36, 8.36, 10.6], "longitudinal_sound_speed_km_per_s": 2.78, "transverse_sound_speed_km_per_s": 1.41, "mean_sound_speed_km_per_s": 1.58, "debye_temperature_K": 179, "minimum_lattice_thermal_conductivity_W_per_m_K": 0.45}, "measured": ["Measured on Tl4V2O7 (phase not stated): density 8.21 g/cm³ (292 K)."], "ground_state": {"method": "r²SCAN", "program": "dft", "energy_above_hull_meV_per_atom": 0, "magnetic_order": "none"}, "run_times": {"this_property": ["r²SCAN relaxation in a fixed cell for the elastic constants, 3 runs (13 atoms, 100 k-points): from 13 s (1 step) to 34 s (5 steps) on 4 vCPUs, summing to 76 s.", "r²SCAN relaxation in a fixed cell for the elastic constants, 2 runs (13 atoms, 100 k-points, 5 steps): 8 to 10 s each on 16 vCPUs (AMD EPYC).", "Together these used 9.9 vCPU-minutes."]}}